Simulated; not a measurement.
{"formula": "Ca3YSc3Te8", "space_group": "R-3m", "property": "orbital make-up of the electronic states", "method": {"name": "r²SCAN+rVV10, with Löwdin's projections of the states", "program": "our DFT code", "known_error": "In our tests on 61 crystals, our DFT code and VASP agreed within 0.05 eV on a centre and 1 point on a share nine times in ten, but another choice of orbitals often changes a share by 10 to 60% of itself, and typically moves a centre by 0.1 eV, or by 0.3 for an early metal's d and 0.7 for a metal's p."}, "notes": ["Our DFT code projects the states on free atoms' orbitals, made orthogonal by Löwdin's method, and our own script averages over energy, so counts and shares are approximate.", "A shell's centre is the mean energy of the middle 80% of its filled states, over all its element's atoms, and its marks are the means around their 10% and 90% points. Its count includes its share of the bonds, so a formally empty shell has one too.", "Energies are from the Fermi level, and states are counted down to −17 eV. A shell may have gaps between its marks, so its centre is a mean and needn't be a level. Weight in a distant band can pull a mark far out, and the centre too.", "Densities of states are of both spins, and are converged to about 5%, except beside narrow peaks and in dips. Those at the Fermi level are averaged over about 0.1 eV, so beside a steep edge they take in its tail.", "The rest of the states lies in shells that aren't named, such as most elements' outer s, or in no orbital, as between the atoms. Most metals' empty p shells aren't projected on, so their neighbours' counts and shares take in part of that weight.", "The empty d shell of Ca is projected on for the shares, and not for the counts.", "The d shells of Ca, Y and Sc are wide enough to take in part of the neighbours' states, so their weight in the filled states and at the Fermi level can be too high.", "These states are calculated without spin–orbit coupling, which would split Te 5p."], "values": {"filled_shells": {"Y 4d": {"electrons_per_atom": 2.0, "centre_eV": null, "lower_mark_eV": null, "upper_mark_eV": -1.5}, "Sc 3d": {"electrons_per_atom": 1.8, "centre_eV": -3.04, "lower_mark_eV": null, "upper_mark_eV": -0.2}, "Te 5s": {"electrons_per_atom": 1.8, "centre_eV": -12.12, "lower_mark_eV": -12.7, "upper_mark_eV": -11.4}, "Te 5p": {"electrons_per_atom": 4.9, "centre_eV": -3.74, "lower_mark_eV": -5.1, "upper_mark_eV": -2.5}}, "states_at_the_fermi_level_per_eV_per_atom": 0.38, "mean_states_per_eV_per_atom_in_ranges_from_the_fermi_level": {"−1.5 to 0 eV": 0.089, "−0.3 to 0 eV": 0.3, "0 to 0.3 eV": 0.51, "0 to 1.5 eV": 0.93}, "shares_at_the_fermi_level_percent": {"Sc 3d": 68, "Ca 3d": 11, "Te 5p": 7, "Y 4d": 7, "the rest": 7}, "states_at_the_fermi_level_per_eV_per_atom_of_its_element": {"Ca 3d": 0.22, "Y 4d": 0.38, "Sc 3d": 1.29, "Te 5s": 0.003, "Te 5p": 0.048}}, "structure": {"cell": {"a": 8.489, "c": 21.498}, "sites": [["Ca", "9d", 0.5, 0, 0.5], ["Y", "3a", 0, 0, 0], ["Sc", "9e", 0.5, 0, 0], ["Te", "6c", 0, 0, 0.256], ["Te", "18h", 0.1594, 0.8406, 0.5867]], "relaxed_in": "r²SCAN+rVV10", "starting_structure": "a calculated one from the Alexandria database"}, "ground_state": {"method": "r²SCAN+rVV10", "program": "our DFT code", "energy_above_hull_meV_per_atom": 43, "magnetic_order": "none"}, "notes_on_the_results": {"notes": ["Part of Y 4d lies far down, among the s bands, which pull its lower mark down to −10.1 eV, and can pull its centre too, which comes out at −3.87 eV, so neither is given as a value.", "Part of Sc 3d lies far down, among the s bands, which pull its lower mark down to −7.4 eV, so that isn't given as a value.", "Within 1.5 eV of the Fermi level the density of states, per eV and atom and averaged over about 0.1 eV, is highest (1.51) at +1.05 eV. Unaveraged, it is under 0.002, as in a gap or a very light band, from about −1.48 to −0.73 eV.", "The remaining notes are on the crystal's structure and ground state.", "The ground state's Fermi level lies about 0.7 eV above a gap of about 0.7 eV, with 2 electrons between them for every 15 atoms."]}, "run_times": {"this_property": ["Our DFT code, r²SCAN+rVV10 single point with density of states, 2 runs (15 atoms, 5×5×5 k-mesh, 10×10×10 k-mesh for the density of states): 33 to 45 s each on 16 vCPUs (AMD EPYC).", "Of these, the runs added for the analysis of the shells (methods run: r²SCAN+rVV10) used 12 vCPU-minutes.", "Of these, the runs added for the analysis of the Fermi level (methods run: r²SCAN+rVV10) used 8.8 vCPU-minutes.", "A calculation may also rest on runs that weren't added for it."]}}